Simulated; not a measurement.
{"formula": "BaLaAgS3", "space_group": "Pnma", "property": "effective masses", "method": {"name": "r²SCAN+rVV10 without spin–orbit coupling or phonons, as the bare bands' conductivity masses, averaged over each edge's carriers at 300 K", "program": "The DFT code and BoltzTraP2 26.3.1", "known_error": "In our tests against HSE06 with spin–orbit coupling, r²SCAN's mean masses were 8% off for the electrons of 12 semiconductors and 13% off for the holes of nine, which were mostly too light."}, "notes": ["A carrier's mass is the harmonic mean over directions.", "The distance to the next band is the least at one k-point, among the states within 0.1 eV of the edge.", "The remaining notes are on the crystal's structure and ground state.", "r²SCAN+rVV10 puts Cu's and Ag's filled d levels too high, so such a compound's gap is typically 0.6 to 1.1 eV too narrow, and can close."], "caution": "The crystal's structure or ground state is in some doubt; see the notes after the results.", "values": {"electron_mass_mₑ": 0.83, "electron_masses_by_direction_mₑ": {"along b": 0.54, "along c": 1.1, "along a": 1.2}, "electron_density_of_states_mass_mₑ": 0.89, "effective_density_of_conduction_states_at_300_K_per_cm3": 2.1e+19, "conduction_bottom_at": "Γ", "distance_to_the_next_conduction_band_eV": 0.19, "hole_mass_mₑ": 1.3, "hole_masses_by_direction_mₑ": {"along b": 1.0, "along c": 1.2, "along a": 2.0}, "hole_density_of_states_mass_mₑ": 1.5, "effective_density_of_valence_states_at_300_K_per_cm3": 4.6e+19, "valence_top_at": "Γ", "distance_to_the_next_valence_band_eV": 0.0}, "structure": {"cell": {"a": 10.778, "b": 4.237, "c": 13.64}, "sites": [["Ag", "4c", 0.2388, 0.25, 0.2227], ["Ba", "4c", 0.2713, 0.25, 0.4978], ["La", "4c", 0.0109, 0.25, 0.7407], ["S", "4c", 0.0466, 0.25, 0.1171], ["S", "4c", 0.2568, 0.25, 0.8298], ["S", "4c", 0.4208, 0.25, 0.1067]], "relaxed_in": "r²SCAN+rVV10", "starting_structure": "a calculated one from the Open Quantum Materials Database"}, "ground_state": {"method": "r²SCAN+rVV10", "program": "dft", "energy_above_hull_meV_per_atom": 0, "magnetic_order": "none"}, "notes_on_the_results": {"notes": ["The remaining notes are on the crystal's structure and ground state.", "Learned potentials relaxed some other structures of this formula and put them higher, and DFT didn't calculate them, so one may still be lower."]}, "run_times": {"this_property": ["r²SCAN+rVV10 single point with band energies, 6 runs (24 atoms, 20 k-points): from 15 s (bands at 24 k-points) to 80 s (bands at 320 k-points) on 16 vCPUs (AMD EPYC), summing to 4.5 min.", "BoltzTraP2, band interpolation and Boltzmann transport (24 atoms, 12 bands, 446 irreducible k-points): 8 s on 4 vCPUs (AMD EPYC).", "Together these used 72 vCPU-minutes."]}}